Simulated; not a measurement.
{"title": "SiH₂* → SiH* + H*, bridging neighbouring atoms of two dimers in one row (Si and Si) on Si(001)-2×1, strained by +1.5% in its plane", "sort": "decomposition of an adsorbed fragment", "process": "epitaxy on Si from the vapour, or its doping, pretreatment or contamination", "equation": "SiH₂* → SiH* + H*", "surface": "Si(001)-2×1, strained by +1.5% in its plane: rows of dimers, eight to a cell. It is clean but for the reacting site. The site is neighbouring atoms of two dimers in one row (Si and Si), which the group bridges. In the equation, * marks a group on the surface.", "series": [{"series": "decomposition of an adsorbed fragment, as the strain changes (reaction: SiH₂* → SiH* + H*; crystal: Si; face: (001)-2×1; cover of the other sites: none; bridging neighbouring atoms of two dimers in one row (Si and Si))", "what_changes": "the strain", "here": "strained by +1.5% in its plane"}, {"series": "decomposition of an adsorbed fragment, as the site changes (reaction: SiH₂* → SiH* + H*; crystal: Si; face: (001)-2×1; cover of the other sites: none; strain: strained by +1.5% in its plane)", "what_changes": "the site", "here": "bridging neighbouring atoms of two dimers in one row (Si and Si)"}, {"series": "decomposition of an adsorbed fragment, as the crystal changes (reaction: SiH₂* → SiH* + H*; face: (001)-2×1; cover of the other sites: none; site: neighbouring atoms of two dimers in one row, bridged; strain: strained by +1.5% in its plane)", "what_changes": "the crystal", "here": "Si, bridging neighbouring atoms of two dimers in one row (Si and Si)"}], "method": {"slab": "The slab has 7 atomic layers, and was built, before its strain, at the bulk's r²SCAN+rVV10 lattice constants. Its lowest two layers are held, as is the underside's ending of H. The top's reconstruction and cover were chosen, and weren't tested against others. For this record DFT relaxed all but the 64 held atoms of the slab's 147 (Si₁₁₃H₃₄), in a periodic cell of 15.61 by 15.61 Å at 90° (2.44 nm²) that is 25 Å high.", "dft": "Plane-wave PAW DFT in our DFT code, with a cutoff of 510 eV (around which the plane waves fade out), the single k-point (0.25, 0.25), Gaussian smearing of 0.02 eV and a dipole correction. Structures were converged on r²SCAN+rVV10's own forces, to 0.03 eV/Å unless a doubt says otherwise, by our optimiser, in which a learned potential only chooses the next point. Each energy is then a single point with a search for lower electronic states, magnetic ones included. The values in HSE06-D3(BJ), rev-vdW-DF2 and RPBE are such single points on r²SCAN+rVV10's structures, and not those methods' own minima or saddles. RPBE has no dispersion term, so can put a state that dispersion binds, as it does a large adsorbed molecule, far too high.", "search": "Paths were searched with the potential PET-MAD (PET-MAD-S 1.6, learned from r²SCAN without spin), with D3(BJ) added. From 4 choices of reacting atoms it relaxed 99 poses with the bonds half made, tried to climb from 5 of them to saddles, and drove the bonds from 10 other starts, and found 15 paths, repeats included. The choices were of these sorts: the group's H moves to a surface Si atom that is bonded to its site; the group's H moves to a surface Si atom that is three or more bonds from its site. 3 of the lowest paths were then tried in DFT. The record gives one that runs downhill from the gas if there is one, and otherwise the lowest, preferring those without side reactions. Each saddle has a negative curvature in DFT, and was followed down on both sides. A lower path, or another reaction altogether, may exist.", "zero_point_terms": "They are harmonic, from the vibrations of 8 atoms at and around the reacting bonds, with all the others held. Each is for r²SCAN+rVV10's own states, and needn't suit a method whose value is between others.", "warnings": "The optimiser's points go through the program's interface for dynamics, which can warn of a trajectory's energy whenever the search jumps to an unrelated structure. A real change of electronic state at a given structure shows against its single point, and is then listed as a doubt."}, "known_errors": ["This sort of step missed our check against measurements. Against a barrier that we estimated from the measured lifetime of SiH₃ on Si(001) and an assumed prefactor, with zero-point terms added and the lowest of our mechanisms, r²SCAN+rVV10 was 0.34 eV too low (36% of its size). On the same structures the error was 0.34 eV (37%) in HSE06-D3(BJ), 0.53 eV (56%) in rev-vdW-DF2, 0.40 eV (43%) in RPBE.", "In 94 random steps of this kind, a second search with two to four times the tries found a path more than 0.1 eV lower, or one with no barrier, in 6, where barriers averaged 1.0 eV. Six slower ones hadn't ended, and neither search can find a mechanism that wasn't among its routes.", "On our structures, mostly of non-metals, VASP's single points repeated 133 of r²SCAN+rVV10's barriers to 0.008 eV on average (1% of their mean size), and 159 reaction energies to 0.012 eV (1%). A finer k-mesh moved such values by under 0.01 eV on average (under 1%), and by 0.17 eV at most.", "Energies are electronic ones, extrapolated to no smearing, with no zero-point, thermal or entropy terms and no spin–orbit coupling. They hold for this slab and coverage, and the slab's size wasn't varied for this case."], "doubts": ["Some of these results are doubtful; see the notes after them."], "reacting_bonds": {"site_and_mechanism": "the group's H moves to a surface Si atom that is bonded to its site", "bonds_to_form": ["H147–Si12"], "bonds_to_break": ["Si145–H147"]}, "outcome": "One saddle was found on the path.", "values": [{"quantity": "barrier", "definition": "The energy of the saddle less that of the surface before the step.", "eV": {"r²SCAN+rVV10": 0.95, "HSE06-D3(BJ)": 1.08, "rev-vdW-DF2": 0.76, "RPBE": 0.82}, "agreement": "The slab's 3 methods with dispersion span 0.32 eV, or 34% of r²SCAN+rVV10's value.", "zero_point_term_to_add_eV": {"r²SCAN+rVV10": -0.1}}, {"quantity": "reverse barrier", "definition": "The energy of the saddle less that of the path's end.", "eV": {"r²SCAN+rVV10": 0.84, "HSE06-D3(BJ)": 0.92, "rev-vdW-DF2": 0.62, "RPBE": 0.68}, "agreement": "The slab's 3 methods with dispersion span 0.30 eV, or 36% of r²SCAN+rVV10's value.", "zero_point_term_to_add_eV": {"r²SCAN+rVV10": -0.07}}, {"quantity": "reaction energy", "definition": "The energy of the path's end less that of the surface before the step. It's negative where the step releases energy. The product is the minimum in which this path ends, and may not be the lowest.", "eV": {"r²SCAN+rVV10": 0.12, "HSE06-D3(BJ)": 0.16, "rev-vdW-DF2": 0.13, "RPBE": 0.14}, "agreement": "The slab's 3 methods with dispersion agree on the sign, and span 0.04 eV, or 33% of r²SCAN+rVV10's value. RPBE, without dispersion, has the same sign as r²SCAN+rVV10.", "zero_point_term_to_add_eV": {"r²SCAN+rVV10": -0.02}}, {"quantity": "reaction energy to the lowest product found", "definition": "The same equation's energy, to the lowest product of a separate search over sites and conformers, which a learned potential proposed and DFT relaxed. No path to that product was calculated. This case's series take this value. Its route or site, before it relaxed: the group's H moves to a surface Si atom that is bonded to its site. In it Si16 is bonded to H147, Si28, Si32 and Si15; Si145 is bonded to H146, Si15, Si11 and Si27; H147 is bonded to Si16.", "eV": {"r²SCAN+rVV10": -0.4, "HSE06-D3(BJ)": -0.38, "rev-vdW-DF2": -0.57, "RPBE": -0.49}, "agreement": "The slab's 3 methods with dispersion agree on the sign, and span 0.19 eV, or 47% of r²SCAN+rVV10's value. RPBE, without dispersion, has the same sign as r²SCAN+rVV10."}], "rate_constants": {"about": "log₁₀ of rates in s⁻¹ over one saddle at one site, by harmonic transition-state theory. Each takes its method's energies, and r²SCAN+rVV10's quantum vibrations of the atoms that the zero-point terms cover, with those under 50 cm⁻¹ raised to that. The spread is that of the methods with dispersion. It isn't the whole error, since tunnelling, other paths, anharmonic motion and the other atoms' entropy are left out. None is given where a barrier is too low for the theory, or from a molecule that the method binds by under 3kT. They haven't been checked against measurements, and aren't rates of growth or etching.", "tables": [{"of": "From the surface before the step over the saddle.", "rates": [{"celsius": 400, "log10_per_second": {"r²SCAN+rVV10": 6.5, "HSE06-D3(BJ)": 5.6, "rev-vdW-DF2": 8.0, "RPBE": 7.5}, "spread_in_decades": 2.4}, {"celsius": 600, "log10_per_second": {"r²SCAN+rVV10": 8.1, "HSE06-D3(BJ)": 7.4, "rev-vdW-DF2": 9.2, "RPBE": 8.9}, "spread_in_decades": 1.8}, {"celsius": 800, "log10_per_second": {"r²SCAN+rVV10": 9.1, "HSE06-D3(BJ)": 8.5, "rev-vdW-DF2": 10.0, "RPBE": 9.7}, "spread_in_decades": 1.5}, {"celsius": 1000, "log10_per_second": {"r²SCAN+rVV10": 9.7, "HSE06-D3(BJ)": 9.2, "rev-vdW-DF2": 10.5, "RPBE": 10.3}, "spread_in_decades": 1.3}]}, {"of": "Backwards from the path's end over the saddle.", "rates": [{"celsius": 400, "log10_per_second": {"r²SCAN+rVV10": 7.0, "HSE06-D3(BJ)": 6.4, "rev-vdW-DF2": 8.6, "RPBE": 8.2}, "spread_in_decades": 2.2}, {"celsius": 600, "log10_per_second": {"r²SCAN+rVV10": 8.4, "HSE06-D3(BJ)": 7.9, "rev-vdW-DF2": 9.6, "RPBE": 9.3}, "spread_in_decades": 1.7}, {"celsius": 800, "log10_per_second": {"r²SCAN+rVV10": 9.2, "HSE06-D3(BJ)": 8.9, "rev-vdW-DF2": 10.2, "RPBE": 10.0}, "spread_in_decades": 1.3}, {"celsius": 1000, "log10_per_second": {"r²SCAN+rVV10": 9.8, "HSE06-D3(BJ)": 9.5, "rev-vdW-DF2": 10.7, "RPBE": 10.5}, "spread_in_decades": 1.2}]}]}, "notes": ["HSE06-D3(BJ)'s values are less sure, since the program warned of the surface before the step, the saddle and the path's end (dispersion reference change).", "In rev-vdW-DF2 the atoms' moments differ much from r²SCAN+rVV10's in the saddle."], "states": {"about": "All of these are r²SCAN+rVV10's, unless a key names another method. An atom's number is its place in the cell, and a bonded neighbour is any atom within about 1.3 times the sum of the covalent radii, which at a saddle can be a mere contact. Energies count from the surface before the step, with any arriving gas far away. An imaginary wavenumber is from DFT's curvature along a direction that the optimiser's model gave, so its size is a lower limit. Stiff vibrations are the harmonic ones above 1300 cm⁻¹, of the atoms around the reacting bonds alone. Bader's charges are left out where their basins were doubtful, and on a slab with covalent bonds between like atoms, where their signs can mislead. Löwdin's are on another scale, and are too positive by the electrons that their orbitals miss, as their mean shows. Atoms' moments are Hirshfeld's. A slab's gap and edges are those of the whole thin slab at its k-points, surface states and underside included, so they aren't the material's own. Those points omit Γ, so they can overstate even the slab's gap, and serve only to compare states. The dipole is the whole cell's, and is positive where its positive end is on top.", "in_order": [{"state": "the surface before the step", "is": "a minimum", "energy_eV": 0.0, "lengths_Å": {"H147–Si12": 4.45, "Si145–H147": 1.49}, "stiff_vibrations_per_cm": [2148, 2171], "bonded_neighbours_Å": {"Si12": "Si28 2.35, Si24 2.35, Si11 2.40", "Si145": "H147 1.49, H146 1.49, Si15 2.41, Si11 2.41", "H147": "Si145 1.49"}, "loewdin_charges_e": {"Si12": 0.04, "Si145": 0.35, "H147": -0.06, "mean of all atoms": 0.04}, "moments_muB": {"cell": 0.0, "Si12": 0.56, "Si16": -0.55, "Si3": -0.12, "Si4": 0.11}, "gap_eV": {"r²SCAN+rVV10": 0.38, "HSE06-D3(BJ)": 0.71}, "band_edges_from_the_vacuum_eV": {"r²SCAN+rVV10": {"highest_filled": -5.07, "lowest_empty": -4.69}, "HSE06-D3(BJ)": {"highest_filled": -5.2, "lowest_empty": -4.49}}, "dipole_e_Å": -0.17}, {"state": "the path's start", "is": "a minimum", "energy_eV": -0.01, "lengths_Å": {"H147–Si12": 4.47, "Si145–H147": 1.49}}, {"state": "the saddle", "is": "a saddle", "energy_eV": 0.95, "lengths_Å": {"H147–Si12": 1.71, "Si145–H147": 1.82}, "angles_deg": {"Si145–H147–Si12": 111}, "imaginary_wavenumber_per_cm": 668, "stiff_vibrations_per_cm": [2122], "bonded_neighbours_Å": {"Si12": "H147 1.71, Si28 2.35, Si11 2.37, Si24 2.43, Si145 2.91", "Si145": "H146 1.50, H147 1.82, Si11 2.37, Si15 2.43, Si12 2.91", "H147": "Si12 1.71, Si145 1.82"}, "loewdin_charges_e": {"Si12": 0.14, "Si145": 0.34, "H147": -0.05, "mean of all atoms": 0.04}, "moments_muB": {"cell": 0.0, "Si16": -0.44, "Si4": 0.18, "Si3": -0.16, "Si12": 0.15}, "gap_eV": {"r²SCAN+rVV10": 0.31, "HSE06-D3(BJ)": 0.58}, "dipole_e_Å": -0.1}, {"state": "the path's end", "is": "a minimum", "energy_eV": 0.12, "lengths_Å": {"H147–Si12": 1.49, "Si145–H147": 3.89}, "stiff_vibrations_per_cm": [2111, 2161], "bonded_neighbours_Å": {"Si12": "H147 1.49, Si28 2.36, Si24 2.37, Si11 2.41", "Si145": "H146 1.50, Si15 2.39, Si11 2.39", "H147": "Si12 1.49"}, "loewdin_charges_e": {"Si12": 0.17, "Si145": 0.19, "H147": -0.04, "mean of all atoms": 0.04}, "moments_muB": {"cell": 0.0, "Si145": 0.62, "Si16": -0.51, "Si3": -0.21, "Si4": 0.2}, "gap_eV": {"r²SCAN+rVV10": 0.38, "HSE06-D3(BJ)": 0.68}, "dipole_e_Å": -0.17}]}, "structures": {"about": "Positions in Å of the reacting groups and the atoms that hold them, with the vacuum along +z. The slab is periodic in its plane, so two bonded atoms may be printed a cell apart. The minima and saddles are r²SCAN+rVV10's.", "the path's start": "Si11 8.51 8.01 14.87; Si12 10.90 7.88 14.80; Si15 8.53 11.47 14.88; Si24 11.60 5.92 13.72; Si28 11.63 9.76 13.62; Si145 7.80 9.74 16.39; H146 6.31 9.75 16.31; H147 8.19 9.74 17.83", "the saddle": "Si11 8.45 7.93 14.78; Si12 10.83 7.95 14.83; Si15 8.62 11.44 14.93; Si24 11.62 5.91 13.78; Si28 11.61 9.76 13.55; Si145 8.99 9.55 16.42; H146 8.89 9.49 17.91; H147 10.67 8.86 16.27", "the path's end": "Si11 8.52 8.00 14.86; Si12 10.93 7.87 14.87; Si15 8.56 11.46 14.85; Si24 11.59 5.92 13.70; Si28 11.61 9.74 13.60; Si145 8.04 9.74 16.42; H146 8.67 9.75 17.78; H147 11.46 7.90 16.26"}, "notes_on_the_results": {"doubts": ["A further relaxation, which began with an unpaired electron on each lone dangling bond, lowered the surface before the step by 0.20 eV in r²SCAN+rVV10, and the values use that form. The way to it wasn't calculated, and any other state with two such bonds may be too high by about as much.", "In at least one state a bare dimer is flat, with opposed spins, where the clean face's are buckled. ", "The program warned of the lowest product in HSE06-D3(BJ) (dispersion reference change)."]}, "run_times": ["relaxations with the learned potential PET-MAD and D3(BJ) (147 atoms): 74 s on 8 vCPUs (AMD EPYC).", "r²SCAN+rVV10 relaxation in our DFT code, with the learned potential PET-MAD choosing the steps, 7 runs (147 to 149 atoms): 51 to 952 s each on 16 vCPUs (AMD EPYC, Intel Xeon).", "r²SCAN+rVV10 single point in our DFT code, with a search for lower electronic states, 12 runs (147 atoms): 157 to 548 s each on 16 vCPUs (AMD EPYC, Intel Xeon).", "search for the step's paths with the learned potential PET-MAD and D3(BJ) (147 atoms): 621 s on 16 vCPUs (Intel Xeon).", "r²SCAN+rVV10 search for saddles and their ends in our DFT code, with the learned potential PET-MAD choosing the steps, 2 runs (147 atoms): 1,165 to 5,057 s each on 16 vCPUs (AMD EPYC).", "rev-vdW-DF2 single point in our DFT code, with a search for lower electronic states, 2 runs (147 atoms): 66 to 173 s each on 16 vCPUs (AMD EPYC).", "RPBE single point in our DFT code, with a search for lower electronic states, 2 runs (147 atoms): 232 to 417 s each on 16 vCPUs (Intel Xeon).", "HSE06-D3(BJ) single point in our DFT code, with a search for lower electronic states, 2 runs (147 atoms): 769 to 1,158 s each on 16 vCPUs (AMD EPYC, Intel Xeon).", "rev-vdW-DF2 single points on 2 structures in our DFT code, with a search for lower electronic states (147 atoms): 303 s on 16 vCPUs (AMD EPYC).", "RPBE single points on 2 structures in our DFT code, with a search for lower electronic states (147 atoms): 253 s on 16 vCPUs (AMD EPYC).", "HSE06-D3(BJ) single points on 2 structures in our DFT code, with a search for lower electronic states (147 atoms): 1,991 s on 16 vCPUs (AMD EPYC).", "r²SCAN+rVV10 force constants by finite differences in our DFT code, 3 runs (147 atoms): 2,501 to 3,374 s each on 16 vCPUs (AMD EPYC, Intel Xeon).", "search for the lowest product with the learned potential PET-MAD and D3(BJ) (147 atoms): 563 s on 16 vCPUs (AMD EPYC)."]}